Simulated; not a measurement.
{"formula": "MnNbOF5·4H2O", "space_group": "P2_1", "property": "band gap", "method": {"name": "HSE06, without phonons or spin–orbit coupling", "program": "dft", "known_error": "In our tests on 44 magnetic insulators of 3d metals, HSE06 missed the measured gap, mostly an edge of absorption, by 0.7 eV on average, and was usually too wide."}, "notes": ["Whether the gap is direct is judged in the zone of the magnetic cell, which is twice as large as the crystal's primitive cell and folds its bands.", "Excitations within a partly filled d shell can absorb light far below this gap.", "The remaining notes are on the crystal's structure and ground state.", "r²SCAN+U+rVV10 can choose the wrong magnetic order, or give one to a crystal that really has none."], "structure": {"cell": {"a": 5.398, "b": 10.329, "c": 7.482, "beta": 108.03}, "sites": [["Mn", "2a", -0.0064, 0.0006, 0.2511], ["Nb", "2a", 0.4914, 0.5026, 0.2309], ["O", "2a", 0.0972, 0.6684, 0.6046], ["O", "2a", 0.108, 0.829, 0.1231], ["O", "2a", 0.278, 0.3652, 0.6804], ["O", "2a", 0.2705, 0.1314, 0.1795], ["O", "2a", 0.2727, 0.5457, 0.0126], ["H", "2a", 0.2002, 0.6545, 0.5202], ["H", "2a", 0.1954, 0.8413, 0.0285], ["H", "2a", 0.189, 0.736, 0.6903], ["H", "2a", 0.2234, 0.7727, 0.2164], ["H", "2a", 0.2343, 0.2767, 0.7025], ["H", "2a", 0.2653, 0.2183, 0.2281], ["H", "2a", 0.2368, 0.1426, 0.0452], ["H", "2a", 0.2785, 0.366, 0.5506], ["F", "2a", 0.219, 0.1077, 0.7901], ["F", "2a", 0.2623, 0.9442, 0.5091], ["F", "2a", 0.2541, 0.3844, 0.3034], ["F", "2a", 0.359, 0.8524, 0.8587], ["F", "2a", 0.3989, 0.6433, 0.3739]], "relaxed_in": "r²SCAN+U+rVV10 (U = 1.7 eV on Mn)", "starting_structure": "a calculated one from the Materials Project"}, "values": {"band_gap_eV": 3.57, "gap_type": "direct", "least_direct_gap_eV": 3.57, "sizes_of_the_largest_moments_within_atomic_spheres_μB": {"Mn": 4.24}}, "ground_state": {"method": "r²SCAN+U+rVV10", "program": "dft", "energy_above_hull_meV_per_atom": 0, "band_gap_eV": 2.37, "magnetic_order": "antiferromagnetic"}, "run_times": {"this_property": ["HSE06 single point with band energies (80 atoms, 12 k-points, bands at 8 k-points, spin-polarised): 2.1 min on 32 vCPUs (AMD EPYC)."]}}